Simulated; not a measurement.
{"formula": "LiNpBr4", "space_group": "Imma", "property": "band gap", "method": {"name": "HSE06, without phonons or spin–orbit coupling", "program": "dft", "known_error": "We have no test on such magnets, and in our tests on four magnetic dioxides of actinides HSE06 missed the measured gap by 0.3 eV on average."}, "notes": ["Whether the gap is direct is judged in the zone of the magnetic cell, which is twice as large as the crystal's primitive cell and folds its bands.", "Spin–orbit coupling, which is left out, splits a partly filled f shell, and may change this gap markedly.", "The remaining notes are on the crystal's structure and ground state.", "A partly filled 5f shell has several states in r²SCAN, and a calculation can end in one that is up to 0.1 eV per atom above the lowest, with another gap and another ranking of the magnetic orders.", "The ground state's moments on neptunium are the spins alone, without the orbital moments that spin–orbit coupling brings. The real moments on neptunium, and their order, may be quite different, or they may vanish.", "r²SCAN puts the filled 5f levels of neptunium too high and the empty ones too low, so the real gap may be much wider than r²SCAN's, as it was by 1.5 to 2 eV in our tests of three dioxides.", "r²SCAN+rVV10 can choose the wrong magnetic order, or give one to a crystal that really has none."], "caution": "The crystal's structure or ground state is in some doubt; see the notes after the results.", "structure": {"cell": {"a": 7.74, "b": 8.741, "c": 11.086}, "sites": [["Li", "4c", 0.25, 0.25, 0.25], ["Np", "4a", 0, 0, 0], ["Br", "8h", 0, 0.0345, 0.2556], ["Br", "8i", 0.2511, 0.25, 0.9942]], "relaxed_in": "r²SCAN+rVV10", "starting_structure": "a calculated one from the Alexandria database"}, "values": {"band_gap_eV": 3.51, "gap_type": "direct", "least_direct_gap_eV": 3.51, "band_gap_with_spin_orbit_eV": null}, "ground_state": {"method": "r²SCAN+rVV10", "program": "dft", "energy_above_hull_meV_per_atom": 69, "band_gap_eV": 1.88, "band_gap_with_spin_orbit_eV": 1.71, "magnetic_order": "antiferromagnetic", "kind_of_order_is_decided_in_this_method": false}, "notes_on_the_results": {"notes": ["HSE06 with spin–orbit coupling isn't set up here for magnets. The change that the coupling makes in r²SCAN+rVV10 would leave a gap of 3.34 eV, but what it does to this partly filled shell there needn't hold in HSE06.", "The remaining notes are on the crystal's structure and ground state.", "Its orders lie further apart than couplings of spins could put them, mostly by their fillings of the 5f orbitals, so the order is in doubt."]}, "run_times": {"this_property": ["HSE06 single point with band energies, 2 runs (24 atoms, 15 k-points, bands at 6 k-points, spin-polarised): 12 to 15 min each on 32 vCPUs (Intel Xeon).", "PBEsol+U single point, 2 runs (24 atoms, 4 k-points, spin-polarised): 20 s to 2.4 min each on 4 vCPUs (Intel Xeon).", "PBEsol+U search for the lowest filling of the orbitals (24 atoms, 4 k-points, spin-polarised, light settings): 72 s on 4 vCPUs (Intel Xeon).", "Together these used 15 vCPU-hours."]}}